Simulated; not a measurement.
{"formula": "La2BiO2", "space_group": "I4/mmm", "property": "dilute substitutional solute", "of": {"solute": "Si"}, "method": {"name": "r²SCAN supercell, relaxed in a fixed cell and corrected for its strain", "program": "dft", "known_error": "In pure non-magnetic metals, plain r²SCAN missed 22 measured heats of solution by 0.13 eV on average and up to 0.5, 32 changes of volume by 0.6 Å³ and up to 3.8, with transition metals' the worst, and 18 bindings with a vacancy by 0.07 eV and up to 0.2, and all three heats at saturation were 0.3 to 0.7 eV too high; no compound was checked."}, "notes": ["One atom of Si took the place of one of Bi or La or O in a supercell of 50 atoms that repeats every 9.6 Å, and the atoms were relaxed in the fixed cell. Each of three unlike sites was calculated.", "No site between the atoms was calculated. Each relaxation kept its starting symmetry, so a lower form with less would have been missed. Zero-point motion and the entropy of vibrations are left out.", "The values leave out spin–orbit coupling."], "structure": {"cell": {"a": 4.077, "c": 14.239}, "sites": [["La", "4e", 0, 0, 0.3353], ["Bi", "2a", 0, 0, 0], ["O", "4d", 0, 0.5, 0.25]], "relaxed_in": "r²SCAN", "starting_structure": "a calculated one from the Materials Project"}, "values": {"replaces": "Bi", "heat_of_solution_from_its_element_eV": 0.37, "chemical_potential_of_the_replaced_atom_for_that_heat_from_its_element_eV": -1.52, "heat_of_solution_at_saturation_eV": 0.81, "change_of_volume_Å3_per_solute_atom": -1.9}, "ground_state": {"method": "r²SCAN", "program": "dft", "energy_above_hull_meV_per_atom": 0, "magnetic_order": "none"}, "notes_on_the_results": {"notes": ["Its heat of solution on Bi is 0.37 eV, counted from Si (space group Fd-3m). That is for the growth of the host that favours the solute most, with a chemical potential, counted from the element at 0 K, of −1.52 eV for Bi, in equilibrium with solid La₃BiO₃ (structure by analogy). It would be 1.23 eV on La and 2.33 eV on O, in the growth that favours each. So those differences aren't site preferences. In a growth in which the host is poorest in Bi, the Si prefers the site of Bi to that of O by 1.95 eV. In a growth in which the host is poorest in La, the Si prefers the site of La to that of Bi by 0.66 eV. In a growth in which the host is poorest in O, the Si prefers the site of Bi to that of O by 1.95 eV. At saturation the heat on Bi is 0.81 eV, with chemical potentials, counted from the elements at 0 K, of −0.44 eV for Si and −1.52 eV for Bi, in equilibrium with solid La₃BiO₃ (structure by analogy), solid La₂O₃ from the Materials Project and solid La₃Si₅ (structure by analogy). That heat depends on how stable solid La₃BiO₃ and solid La₃Si₅ really are, for which only a predicted structure was used. The higher that is, the less dissolves.", "Relaxing moves the nearest atoms: 8 La by 0.01 Å inwards on average; 4 Bi by 0.11 to 0.32 Å inwards; 8 O by 0.08 Å outwards on average. By the cell's stress and the host's bulk modulus, each atom of Si would shrink the crystal by 1.9 Å³, or 8% of a mean atom's volume. No moment was put on the solute."]}, "run_times": {"this_property": ["Choice of a supercell: 3 s on 16 vCPUs (AMD EPYC).", "r²SCAN single point, 3 runs (5 atoms, 1,280 k-points): 21 to 27 s each on 4 vCPUs (AMD EPYC), summing to 75 s.", "r²SCAN single point, 6 runs (50 atoms, 128 k-points): 90 s to 3.9 min each on 16 vCPUs (AMD EPYC), summing to 17 min.", "r²SCAN relaxation in a fixed cell, 6 runs (50 atoms, 18 k-points): from 45 s (5 steps) to 4.0 min (22 steps) on 16 vCPUs (AMD EPYC), summing to 12 min.", "Together these used 7.7 vCPU-hours.", "Its runs, timed or not, include those on the perfect crystal, but not any shared ones behind its elements' energies and its competing phases."]}}